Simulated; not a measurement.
{"formula": "CsNbF6", "space_group": "R-3", "property": "spin–orbit splittings at the band edges", "method": {"name": "r²SCAN with spin–orbit coupling", "program": "dft", "known_error": "In our tests on 11 semiconductors with no atom heavier than tellurium, r²SCAN's split-off energies were typically 5% under the measured ones (in Carrier and Wei, arXiv:cond-mat/0403409), while its gaps are usually too narrow, and its spin splittings have had only one test against measurement (Sakano et al., arXiv:1205.3005)."}, "notes": ["The bands, and so the gap, were made self-consistent with spin–orbit coupling, with no atom moved.", "The crystal has an inversion, which with time reversal keeps every level twofold, so no band's spins are split.", "Coordinates of k are in the reciprocal axes of the conventional cell.", "The remaining notes are on the crystal's structure and ground state.", "The gap of a halide in r²SCAN is typically 25 to 35% too narrow, by our tests."], "values": {"r²SCAN_gap_without_the_coupling_eV": 6.21, "r²SCAN_gap_with_the_coupling_eV": 6.17, "valence_top_at": "near k = (0, 0.02, 0.79)", "conduction_bottom_at": "zone-boundary point k = (0.5, 0.5, 0)", "valence_spin_splitting_meV": 0, "valence_spin_splitting_coefficient_α_eV_Å": 0, "conduction_split_off_energy_eV": 0.13, "conduction_spin_splitting_meV": 0, "conduction_spin_splitting_coefficient_α_eV_Å": 0}, "structure": {"cell": {"a": 7.869, "c": 8.106}, "sites": [["Cs", "3a", 0, 0, 0], ["Nb", "3b", 0, 0, 0.5], ["F", "18f", 0.0502, 0.2162, 0.6381]], "relaxed_in": "r²SCAN", "starting_structure": "a measured one from the Crystallography Open Database"}, "ground_state": {"method": "r²SCAN", "program": "dft", "energy_above_hull_meV_per_atom": 0, "magnetic_order": "none"}, "notes_on_the_results": {"notes": ["Without the coupling, the conduction edge at the zone-boundary point k = (0.5, 0.5, 0) has three levels within 109 meV. With it, the second pair of levels there lies 59 meV higher than the first, and the third 185 meV higher. That fits one threefold level which the crystal field has split, with a split-off energy of 133 meV, though the levels' orbitals weren't examined.", "Without the coupling, the valence edge isn't a threefold level that lies clear of the other bands, so it gets no split-off energy."]}, "run_times": {"this_property": ["r²SCAN+SOC single point with band energies (8 atoms, 81 k-points, with a search for the band edges over many further k-points): 9 s on 16 vCPUs (AMD EPYC)."]}}